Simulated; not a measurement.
{"material": "amorphous SiO₂/largely crystalline HfO₂ with an oxide layer of 50% C and 50% Sr", "family": "dipole layers between amorphous silica and largely crystalline hafnia", "design": {"dopant": "C", "codopant": "Sr", "share": 50}, "added_cations_1e14_per_cm2": {"C": 3.63, "Sr": 3.63}, "method": "Learned potentials made this structure. NEP89 quenched the two films, and PET-MAD relaxed them, and then, with every mass set to 25 u, melted the middle of the stack at 5000 K, held it at 3200 K for 4.5 ps, cooled it to 1400 K in 9 ps and then to 100 K, and relaxed it. r²SCAN at 500 eV (PAW, Γ point, dipole correction) then relaxed it for up to 12 steps, towards 0.12 eV/Å. Atoms tagged 0 stayed where the potentials put them, and those tagged 2 moved as one body. The undoped stacks' and crystalline oxides' values were calculated beforehand in the DFT code, with the same PAW files. A threshold shift is the vacuum step of a blank, which is the same stack with a layer of HfO₂, less this stack's. In trials with C alone, no chain of bonds joined the silica to the hafnia in 12 of 16 cells. The shift of such a cell is that of two separate faces with the oxide between them, and not of a bonded gate stack. About half of the carbon was free CO₂.", "check_against_measurements": "This method missed its check: for six elements, differences between mean shifts were 0.32 V off, where 0.25 was allowed and predicting no change gives 0.44. That supports a large change's direction, and not its size. The other quantities are unchecked. No measured shift was compared for C. Measured with Sr alone, in other stacks: the most negative of five caps of unknown dose (Kirsch et al., Applied Physics Letters, 2008), whose shifts were 0.25 to 0.6 V in size (Sivasubramani et al., VLSI Symposium 2007).", "limits": "There is no silicon channel, gate metal or fixed charge, and the layer was put at the interface by hand. The potentials have no explicit long-range electrostatics. PET-MAD's energies favour large dipoles more than r²SCAN's do, so it probably exaggerates differences between layers. The slab's free faces can set its gap. The melt's height is fixed by an assumed volume for each oxide, which the added thickness mostly repeats.", "note": "This is one small glass. Its step scatters from glass to glass by 0.6 to 1.2 V, depending on the layer, so only the mean of many is a prediction. A state's shares are as the DFT code divides it among the atoms, and another division would give other shares.", "zero_of_the_shifts": "The blank only adds HfO₂ to HfO₂, which should shift nothing, yet its vacuum step lies 0.26 ± 0.05 V from that of the stack with no layer, for an unknown cause. So the zero of these shifts is unsure by about that much, and those from the blank were mostly more negative than the measured ones.", "threshold_shift_of_all_cells_V": {"mean": -0.908, "standard_error": 0.102, "cells": 125, "mean_from_the_stack_with_no_layer": -0.639}, "r2SCAN": {"vacuum_step_hafnia_less_silica_eV": -1.336, "slab_gap_eV": 4.101, "highest_filled_state_shares": {"O": 0.93, "Si": 0.05, "Hf": 0.0, "Sr": 0.02, "C": 0.0}, "lowest_empty_state_shares": {"O": 0.4, "Si": 0.0, "Hf": 0.6, "Sr": 0.0, "C": 0.0}, "threshold_shift_V": -0.29, "largest_force_left_eV_per_angstrom": 0.516, "dopants": {"C": {"effective_coordination_number": 2.64, "oxygen_bond_angstrom": 1.247, "share_of_its_oxygens_on_Si": 0.09, "share_of_its_oxygens_on_Hf": 0.45}, "Sr": {"effective_coordination_number": 5.07, "oxygen_bond_angstrom": 2.548, "share_of_its_oxygens_on_Si": 0.35, "share_of_its_oxygens_on_Hf": 0.5}}, "Si_O_Si_bridges": 44, "oxygens_on_one_Si": 8, "O_O_bonds": 0}, "structure_from_the_learned_potentials": {"cell_angstrom": [10.5, 10.5, 30.0], "elements": "O Si O O O O O O O O O O O Si Si Si O O Si Si O O O O Si Si O Si Si O Si O Si O O O O Si O Si Si O O O Si O O O O O Si O O O O O O O Si O Si O Si O O Si Si Si Si O O O O Hf O O O Hf O O O Hf O O Hf O O Hf Hf O O Hf O O O O Hf O O O O Hf Hf O Hf O Hf Hf O Hf O O O Hf O O Hf O O Hf O O O Hf Hf O Hf O O O O Hf Hf O O Hf O O O O O Hf O O O Sr C Sr O O O O O O O O C O Sr O C C Sr O", "tags": "10011000111011110011001000001110011011000111110101101001111000011100110012112122211122112221111112212122222121121222112122112111221221122111222111111111111111111111", "positions_angstrom": [[7.186, 8.56, 12.3], [8.002, 7.991, 6.263], [7.133, 3.147, 7.634], [8.035, 6.437, 9.62], [0.072, 3.734, 13.649], [8.863, 3.274, 5.726], [6.727, 7.056, 5.876], [1.797, 2.548, 8.713], [9.71, 9.762, 12.343], [1.125, 6.568, 10.848], [5.939, 5.512, 10.69], [3.029, 1.208, 6.799], [7.588, 0.326, 11.333], [5.533, 8.852, 12.439], [10.281, 2.802, 12.332], [3.62, 3.216, 15.683], [7.755, 9.486, 5.601], [6.931, 1.698, 5.377], [5.736, 3.287, 13.607], [4.906, 5.796, 11.888], [6.109, 5.636, 8.009], [7.339, 0.576, 7.737], [0.204, 3.174, 10.776], [2.779, 5.827, 8.615], [5.842, 5.8, 6.422], [6.678, 1.872, 8.504], [9.803, 2.257, 8.182], [6.895, 0.259, 6.179], [4.492, 8.793, 9.648], [2.122, 2.894, 15.076], [0.772, 3.856, 15.169], [10.271, 7.116, 8.394], [10.006, 3.238, 6.863], [1.801, 9.688, 12.133], [4.511, 2.582, 14.419], [5.298, 10.439, 6.181], [6.11, 2.293, 12.399], [7.393, 1.896, 11.493], [10.113, 4.796, 7.309], [2.876, 5.554, 7.015], [8.895, 7.682, 9.053], [7.092, 2.334, 9.982], [8.677, 2.565, 12.217], [4.978, 9.536, 11.022], [8.331, 9.424, 11.544], [0.624, 1.434, 12.668], [8.03, 8.326, 7.848], [3.41, 5.615, 11.29], [1.516, 6.285, 6.43], [4.915, 7.301, 12.516], [0.536, 0.055, 11.74], [4.183, 9.732, 8.347], [5.045, 9.724, 13.663], [0.881, 2.665, 6.214], [4.234, 6.1, 6.291], [8.95, 8.789, 10.202], [5.271, 4.73, 13.069], [3.182, 7.94, 10.003], [2.508, 6.446, 10.105], [3.01, 3.944, 6.821], [10.464, 6.344, 6.97], [6.355, 4.455, 5.607], [4.367, 0.51, 7.384], [9.311, 8.67, 14.979], [0.362, 0.668, 10.198], [6.44, 6.343, 9.401], [2.219, 2.569, 7.133], [7.271, 3.165, 6.021], [0.39, 2.163, 9.469], [5.722, 7.787, 9.329], [9.401, 7.14, 5.964], [5.075, 1.674, 8.287], [7.65, 10.129, 20.621], [9.147, 10.038, 24.195], [9.159, 2.201, 18.906], [10.5, 10.176, 20.002], [5.647, 8.574, 22.802], [9.164, 5.935, 20.387], [2.147, 0.797, 22.615], [2.148, 3.322, 22.803], [7.397, 0.831, 24.571], [7.32, 8.657, 19.305], [3.884, 1.648, 20.714], [9.243, 7.536, 19.117], [7.396, 7.455, 23.091], [3.895, 6.082, 24.562], [1.839, 6.805, 18.687], [3.887, 3.059, 18.969], [2.147, 10.039, 24.196], [3.898, 8.89, 24.622], [9.145, 0.791, 22.612], [5.796, 0.675, 20.467], [7.358, 2.133, 20.912], [0.021, 3.401, 16.536], [1.899, 2.074, 18.96], [7.311, 7.234, 20.951], [7.379, 3.441, 19.094], [3.897, 0.832, 24.566], [2.147, 8.572, 22.804], [5.816, 1.908, 18.899], [5.648, 6.048, 22.61], [2.213, 5.83, 20.462], [3.897, 2.207, 23.096], [9.147, 3.317, 22.806], [5.647, 4.791, 24.192], [7.394, 3.641, 24.621], [3.895, 7.458, 23.093], [0.306, 3.454, 18.545], [7.396, 8.889, 24.618], [2.585, 5.968, 16.881], [2.4, 9.494, 19.733], [0.398, 3.638, 24.621], [6.227, 6.911, 18.691], [5.648, 10.04, 24.195], [9.148, 8.568, 22.803], [0.394, 6.08, 24.571], [9.158, 1.007, 20.536], [3.928, 7.013, 20.944], [9.15, 6.041, 22.61], [1.937, 0.738, 20.449], [2.141, 6.046, 22.613], [3.898, 3.641, 24.621], [2.31, 4.378, 18.149], [0.772, 8.457, 19.254], [0.396, 7.452, 23.096], [8.484, 0.329, 15.134], [5.551, 5.806, 20.461], [8.984, 4.781, 18.613], [0.398, 8.888, 24.623], [7.396, 6.082, 24.563], [5.559, 9.702, 19.206], [2.146, 4.79, 24.194], [7.396, 2.204, 23.097], [0.524, 7.243, 20.966], [3.72, 4.476, 20.518], [0.397, 2.203, 23.095], [5.647, 3.324, 22.801], [7.772, 9.25, 17.524], [7.42, 4.765, 20.624], [0.367, 1.997, 21.068], [5.65, 0.798, 22.614], [9.147, 4.789, 24.195], [0.395, 0.829, 24.567], [0.446, 4.727, 20.221], [3.854, 4.787, 15.842], [8.68, 6.887, 16.815], [8.902, 9.753, 15.084], [6.187, 0.498, 16.904], [6.996, 3.221, 14.645], [0.695, 8.858, 17.192], [1.688, 9.922, 15.499], [6.153, 7.086, 16.469], [1.171, 5.419, 15.403], [5.551, 4.395, 18.883], [7.863, 4.893, 15.805], [4.028, 2.361, 16.98], [1.537, 8.899, 16.194], [7.211, 3.017, 16.851], [3.008, 0.537, 13.764], [4.289, 6.798, 17.672], [5.542, 6.922, 17.518], [7.375, 3.77, 15.832], [1.774, 7.359, 12.926], [2.172, 7.802, 15.886]]}, "structure_after_r2SCAN": {"cell_angstrom": [10.5, 10.5, 30.0], "elements": "O Si O O O O O O O O O O O Si Si Si O O Si Si O O O O Si Si O Si Si O Si O Si O O O O Si O Si Si O O O Si O O O O O Si O O O O O O O Si O Si O Si O O Si Si Si Si O O O O Hf O O O Hf O O O Hf O O Hf O O Hf Hf O O Hf O O O O Hf O O O O Hf Hf O Hf O Hf Hf O Hf O O O Hf O O Hf O O Hf O O O Hf Hf O Hf O O O O Hf Hf O O Hf O O O O O Hf O O O Sr C Sr O O O O O O O O C O Sr O C C Sr O", "tags": "10011000111011110011001000001110011011000111110101101001111000011100110012112122211122112221111112212122222121121222112122112111221221122111222111111111111111111111", "positions_angstrom": [[7.2, 8.55, 12.231], [8.002, 7.991, 6.263], [7.133, 3.147, 7.634], [8.008, 6.466, 9.637], [-0.128, 3.875, 13.378], [8.863, 3.274, 5.726], [6.727, 7.056, 5.876], [1.797, 2.548, 8.713], [9.578, 9.947, 12.284], [1.028, 6.536, 10.731], [5.865, 5.536, 10.64], [3.029, 1.208, 6.799], [7.434, 0.249, 11.049], [5.569, 8.831, 12.45], [10.188, 2.804, 12.188], [3.465, 3.33, 15.293], [7.755, 9.486, 5.601], [6.931, 1.698, 5.377], [5.678, 3.245, 13.352], [4.843, 5.839, 11.842], [6.109, 5.636, 8.009], [7.339, 0.576, 7.737], [0.1, 3.221, 10.662], [2.779, 5.827, 8.615], [5.842, 5.8, 6.422], [6.678, 1.872, 8.504], [9.803, 2.257, 8.182], [6.895, 0.259, 6.179], [4.45, 8.803, 9.663], [2.013, 3.1, 14.59], [0.675, 4.033, 14.81], [10.271, 7.116, 8.394], [10.006, 3.238, 6.863], [1.658, 9.654, 12.013], [4.458, 2.571, 14.181], [5.298, 10.439, 6.181], [5.969, 2.175, 12.184], [7.328, 1.809, 11.374], [10.113, 4.796, 7.309], [2.876, 5.554, 7.015], [8.895, 7.682, 9.053], [7.13, 2.423, 9.924], [8.625, 2.366, 12.128], [4.863, 9.539, 11.089], [8.285, 9.451, 11.448], [0.628, 1.506, 12.547], [8.03, 8.326, 7.848], [3.342, 5.682, 11.279], [1.516, 6.285, 6.43], [4.959, 7.306, 12.519], [0.454, 0.111, 11.67], [4.183, 9.732, 8.347], [5.222, 9.765, 13.686], [0.881, 2.665, 6.214], [4.234, 6.1, 6.291], [9.033, 8.769, 10.206], [5.21, 4.705, 12.933], [3.125, 7.962, 9.958], [2.453, 6.47, 10.081], [3.01, 3.944, 6.821], [10.464, 6.344, 6.97], [6.355, 4.455, 5.607], [4.367, 0.51, 7.384], [9.286, 8.84, 14.735], [0.318, 0.687, 10.123], [6.417, 6.374, 9.391], [2.219, 2.569, 7.133], [7.271, 3.165, 6.021], [0.371, 2.175, 9.424], [5.717, 7.836, 9.362], [9.401, 7.14, 5.964], [5.075, 1.674, 8.287], [7.51, 10.343, 19.925], [8.988, 10.269, 23.59], [8.988, 2.437, 18.357], [10.38, 10.455, 19.387], [5.488, 8.806, 22.197], [8.999, 6.211, 19.808], [1.988, 1.029, 22.01], [1.989, 3.554, 22.199], [7.239, 1.063, 23.966], [7.123, 8.839, 18.656], [3.746, 1.861, 20.163], [9.097, 7.812, 18.508], [7.238, 7.687, 22.487], [3.737, 6.314, 23.958], [1.671, 7.081, 18.092], [3.772, 3.278, 18.513], [1.989, 10.271, 23.592], [3.74, 9.121, 24.018], [8.986, 1.023, 22.007], [5.648, 0.866, 19.864], [7.205, 2.343, 20.344], [0.015, 3.602, 16.206], [1.786, 2.304, 18.427], [7.157, 7.482, 20.336], [7.227, 3.664, 18.566], [3.739, 1.063, 23.962], [1.989, 8.804, 22.2], [5.686, 2.104, 18.335], [5.489, 6.28, 22.005], [2.096, 6.033, 19.847], [3.738, 2.438, 22.491], [8.988, 3.549, 22.202], [5.489, 5.023, 23.587], [7.235, 3.873, 24.017], [3.737, 7.69, 22.489], [0.182, 3.613, 18.213], [7.237, 9.121, 24.014], [2.471, 6.195, 16.401], [2.274, 9.695, 19.248], [0.24, 3.87, 24.017], [6.101, 7.064, 18.058], [5.489, 10.272, 23.59], [8.99, 8.8, 22.199], [0.236, 6.311, 23.967], [8.99, 1.22, 19.95], [3.774, 7.254, 20.314], [8.992, 6.273, 22.006], [1.784, 0.949, 19.882], [1.983, 6.278, 22.008], [3.739, 3.873, 24.016], [2.251, 4.716, 17.856], [0.627, 8.719, 18.688], [0.238, 7.684, 22.492], [8.422, 0.491, 14.865], [5.398, 6.02, 19.897], [8.829, 5.038, 18.101], [0.239, 9.12, 24.018], [7.238, 6.314, 23.958], [5.368, 9.888, 18.615], [1.988, 5.022, 23.59], [7.237, 2.436, 22.492], [0.369, 7.495, 20.368], [3.635, 4.703, 20.084], [0.239, 2.435, 22.491], [5.488, 3.555, 22.196], [7.455, 9.306, 16.814], [7.261, 5.003, 20.084], [0.196, 2.286, 20.432], [5.491, 1.029, 22.01], [8.989, 5.021, 23.59], [0.236, 1.061, 23.962], [0.28, 4.985, 19.75], [3.712, 4.897, 15.464], [8.519, 6.924, 16.278], [8.813, 9.901, 14.876], [5.752, 0.499, 16.264], [7.029, 3.179, 14.236], [0.766, 9.303, 16.681], [2.139, 10.229, 15.186], [6.073, 6.806, 15.83], [1.049, 5.621, 14.947], [5.39, 4.61, 18.342], [8.083, 4.89, 15.142], [3.786, 2.488, 16.605], [1.663, 9.222, 15.747], [7.121, 3.309, 16.414], [3.227, 0.545, 13.164], [4.181, 7.119, 16.998], [5.443, 6.975, 16.873], [7.445, 3.868, 15.329], [1.246, 7.353, 12.864], [2.012, 8.013, 15.352]]}, "run_times": ["melt and quench of 2 cells with the learned potential PET-MAD, 64 runs (164 atoms): 3,120 to 6,365 s each on 4 vCPUs (AMD EPYC, Intel Xeon).", "r²SCAN relaxation, 126 runs (164 atoms): 110 to 1,113 s each on 16 vCPUs (AMD EPYC, Intel Xeon).", "HSE06 single point, 4 runs (164 atoms): 417 to 576 s each on 16 vCPUs (AMD EPYC)."]}